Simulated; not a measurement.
{"film": "amorphous In–Ga–Zn oxide (In:Ga:Zn = 1:2:1)", "defect": "one added H", "series": "Added H atoms in amorphous In–Ga–Zn oxide (In:Ga:Zn = 1:2:1), from site to site", "method": "Plane-wave PAW DFT in our DFT code, at the one k-point (¼, ¼, ¼) and at the film's own fixed lattice. r²SCAN found the structures, with the middle of a smooth cutoff at 330 eV in the searches and then at 540 eV. HSE06, DD-PBE0 and HISS are single points at those structures, at 510 eV. DD-PBE0 has 1/ε∞ = 0.287 of exact exchange, by the film's calculated ε∞, and HISS is a double range-separated hybrid. An even number of electrons was relaxed without spin, and then tested for a lower magnetic state in r²SCAN, but in the hybrids only at saddles with a narrow gap. \"HSE06, relaxed\" is no single point, but has each structure converged again in HSE06. At each charge DFT relaxed starting structures about the site, and for a full shell that stayed there a learned potential proposed more. The lowest form at the site was taken, which needn't be the lowest in the cell. Where hops were searched, it then settled, step by step, into any lower minimum that it reaches with its electrons kept, either over less than 0.2 eV or, if that minimum is no hop away, by a way no higher than its lowest hop. Values are for the settled form unless they say otherwise. H was searched throughout one sphere, of radius 3.5 Å about an O, so its forms lie at different places. At +1 it's a hydroxyl. At −1 it was searched as H⁻ on metal, and separately as a hydroxyl beside two electrons that metals trap within 4.2 Å of the H, and a level takes the lower of those in each method unless it says otherwise. That second search mostly began by drawing two metals together as the O between them made way. It had no learned potential, hops or settling, so how fast its form arises is unknown, and charge 0 wasn't started from it. A formation energy has the Fermi level at the conduction edge, counts O from ½O₂ and H from ½H₂ at rest, and has Kumagai and Oba's correction for a charge's images. A level (q/q′) is the Fermi level at which those charges tie. Levels are counted from the same method's conduction edge in the perfect cell, with its atoms at rest, so a negative one is in the gap and a positive one in the band. That edge is at Γ, from a 2×2×2 mesh. Electrons that spread over more than a quarter of the atoms are the band's, and give no value. Atoms' shares and charges, lengths and harmonic wavenumbers are r²SCAN's. A free energy adds the ideal gas and three modes for each atom that comes or goes, and no other change in the film's vibrations or edges. To see whether the glass itself had relaxed, each full shell's form was undone, with any missing O put back in the best of up to 25 holes. A form one hop away wasn't, and may include such a gain. It's the end of one of the lowest few hops, and others may end lower. In, Ga and Zn count as bonded to O within 2.65, 2.35 and 2.5 Å, and to H within 2.45, 2.2 and 2.25. A bond to O is broken or made if it passes that by 0.15 Å on both sides. Coordinates are in Å from the O, the vacant site, the H or the middle of two H.", "film's_making": "The film is modelled by 8 cubic, periodic and stoichiometric cells of 171 atoms, with no surface and no hydrogen of their own. A learned potential cooled each from a melt, at 10 K/ps from 1,900 to 700 K, at no pressure. r²SCAN relaxed the cells to zero pressure, though a cube keeps a shear stress of about 1 GPa, and aged them: it put a vacancy (neutral, and +2) or a proton at each O, or a hydride beside each metal atom, relaxed, undid that and relaxed again, and kept any form that was over 0.04 eV lower with no O–O or metal–metal bond. A wider search can still find lower ones. A sputtered or ALD film isn't made so, and its structure may differ.", "known_errors": "At 34 sites r²SCAN's search was repeated with twice the effort and another seed. Of their 60 forms, 49 kept their energy within 0.05 eV. Seven came out lower, by up to 0.4 eV (about 30% of r²SCAN's gap), and four higher, by up to 0.75. Forms in five compositions were relaxed again in cells eight times as large, in r²SCAN at the lower cutoff and with no new search. Some bare vacancies then gave their electrons to the band, and fell by 0.4 to 1.5 eV (30% of r²SCAN's gap or more), so the small cell can hold forms that a film wouldn't. They were all three neutral ones whose filled level lay within 0.3 eV of the conduction edge, three of 13 from there to 0.7, and seven of nine at +1 within 0.6, but none of 13 deeper forms. With electrons kept at the defect, 39 levels moved by 0.05 eV (root mean square; 4% of that gap), and 81 formation energies by 0.06, but 20 others, in which more than five atoms move over 0.5 Å, by 0.18 (15%). At the same structures, 16 r²SCAN levels differed in VASP by 0.04 eV, and 40 formation energies by 0.07 (root mean squares; 3 and 5% of the gap). From each method's conduction edge, 29 levels lay on average 0.57 eV higher in r²SCAN than in the RPA with G₀W₀'s edge, and 0.40 higher in HSE06 (19 and 14% of G₀W₀'s gap). DD-PBE0's and HISS's differed from the RPA's by 2 and 5% of it (root mean squares), though their gaps are 17% wider. Those tests were made before the hydroxyl was searched at −1. With about twice the starts its energy stayed within 0.05 eV at 17 of 24 sites, fell at six, by up to 0.3 eV (about 25% of r²SCAN's gap), and rose at one, by 0.4. A site then also starts from the whole cell's other minima, which lowered about one in eight, by a median of 0.3 eV and up to 1.2. Others may be missed by as much. In cells eight times as large, 20 forms with two electrons trapped beside one H were relaxed again too. Five of the nine whose filled level lay over r²SCAN's conduction edge or within 0.3 eV of it gave them to the band, but none of 11 deeper ones. With their electrons kept, their levels moved by 0.05 eV (root mean square; 3% of r²SCAN's gap). With the hydroxyl, 13 r²SCAN levels differed in VASP by 0.02 eV (2% of the gap), and 11 lay on average 0.57 eV over the RPA's, HSE06's 0.36 over, DD-PBE0's 0.04 under and HISS's 0.06 over (19, 12, 1 and 2% of G₀W₀'s gap). The correction for images puts its whole charge at the H, which by a model of two point charges lowers its level by about 0.02 eV.", "lab_check": "We found no measured thermodynamic level or formation energy of this defect in an amorphous film, so those and their trends with composition are unchecked. r²SCAN and HSE06 make H a shallow donor in crystalline ZnO, In₂O₃ and β-Ga₂O₃, as H or muonium is observed to be, while DD-PBE0 and HISS put its (+1/−1) level 0.3 eV under β-Ga₂O₃'s conduction edge. In dense amorphous InGaZnO₄ each method makes the lowest H⁺ stabler than the lowest H⁻ up to the conduction edge, in all eight cells, and in HSE06 no neutral atom was stable at any of 58 sites, as measured carriers and muons imply. A hydroxyl beside two trapped electrons, which was searched after that check, is stabler than the cell's lowest H⁺ at the edge in one of them in DD-PBE0 and HISS, and in none in r²SCAN or HSE06. With no bar set, H⁻'s filled level there (at the 50 or so sites where it stood out from the valence band) was on average 27% shallower in HSE06 than a measured state that grows with H but may be OH's, and 3 to 6% deeper in HISS and DD-PBE0. Five of hydrogen's harmonic wavenumbers in crystalline ZnO and In₂O₃ were 5.3% from measured ones in r²SCAN (root mean square, with the stretches' anharmonicity taken out), which just misses our bar of 5%. HSE06's gap of amorphous InGaZnO₄ is 21% under measured ones, and DD-PBE0's and HISS's are 8 to 9% over.", "cell": {"atoms": "In18 Ga36 Zn18 O99", "side_Å": 12.83, "film's_density_g/cm³": 5.66}, "site": "cell 3, site 106, an O that was chosen at random, apart from its cell's others", "cell's_gap_eV": {"r²SCAN": 1.67, "HSE06": 2.81, "DD-PBE0": 3.88, "HISS": 3.77, "HSE06, relaxed": 2.84}, "calculated_static_permittivity_in_the_correction": 12.2, "charges": [{"charge": "+1", "starting_structures": "58, of which 10 went to another place or bonding", "hydrogen_is": "a hydroxyl", "hydrogen": [{"nearest_O_Å": 0.977, "next_O_Å": 1.9, "between_those_O_Å": 2.84, "nearest_O's_metals": "In at 2.21 Å (6 O), In at 2.25 Å (5 O)", "Bader_charge_e": 0.58}], "from_the_chosen_site_Å": 2.3, "film's_change": {"furthest_move": "Ga by 0.82 Å", "move_over_0.5_Å": "1 Ga", "bonds_broken": "1 Ga–O and 1 Zn–O", "bonds_made": "1 Ga–O"}, "atoms_within_3.5_Å_xyz": "H 0.00 0.00 0.00; O 0.79 -0.17 -0.54; O -1.46 -0.22 1.19; Ga -0.17 -0.97 2.19; O -1.71 0.45 -1.82; In -0.28 -1.03 -2.33; In 2.31 1.37 -0.07; O 1.07 -2.21 1.60; In -2.82 -0.75 -0.34; In -1.07 2.38 -1.47; O -1.45 2.59 0.69; O -1.61 -2.28 -1.27; O 1.01 2.81 -0.81; O 0.62 0.30 3.17; Ga 2.69 -1.71 0.80; Ga -2.32 1.48 1.85; O 3.07 -0.05 1.48", "H's_wavenumbers_cm⁻¹": [3477, 1070, 774], "formation_energy_eV": {"r²SCAN": -0.54, "HSE06": -0.37, "DD-PBE0": 0.04, "HISS": -0.11, "HSE06, relaxed": -0.34}, "of_which_the_images'_correction_in_r²SCAN_eV": 0.11, "to_add_for_a_free_energy_eV": {"for its H, against 0.05 bar of H₂": {"100 °C": 0.45}}}, {"charge": "0", "searched_without": "any start from the hydroxyl beside trapped electrons, which with one electron may be a form too, and the lowest", "starting_structures": "2, of which 2 gave electrons to the conduction band", "no_form": "r²SCAN found none here, and the hybrids weren't tried."}, {"charge": "−1", "searched_as": "H⁻ on metal", "starting_structures": "45, of which 13 went to another place or bonding and 8 gave electrons to the conduction band", "hydrogen_is": "H on metal", "hydrogen": [{"nearest_O_Å": 2.326, "its_metals": "Zn at 1.61 Å (3 O), In at 1.92 Å (5 O)", "Bader_charge_e": -0.45}], "from_the_chosen_site_Å": 2.79, "film's_change": {"furthest_move": "O by 1.39 Å", "move_over_0.5_Å": "2 O", "bonds_broken": "2 In–O and 1 Zn–O", "bonds_made": "1 In–O"}, "atoms_within_3.5_Å_xyz": "H 0.00 0.00 0.00; Zn 0.54 0.79 1.30; In 0.76 -1.09 -1.39; O -1.61 1.47 -0.81; O 2.09 -1.55 0.25; O -0.48 -2.55 -0.42; O -0.15 -1.49 2.36; O 1.24 2.52 0.18; In 0.10 2.33 -1.64; Ga -2.23 0.05 -1.77; O 1.37 0.76 -2.40; In -1.83 -1.92 1.14; O -0.72 1.58 2.49; O -0.94 -0.85 -2.81; O 2.26 0.65 2.19; Ga 1.29 -2.46 1.72; O -3.09 -1.14 -0.67", "H's_wavenumbers_cm⁻¹": [1679, 963, 670], "highest_filled_Kohn–Sham_level_with_over_8%_on_H,_where_near_or_over_the_valence_edge_eV": {"r²SCAN": -1.37, "HSE06": -2.33, "DD-PBE0": -3.36, "HISS": -3.17, "HSE06, relaxed": -2.38}, "formation_energy_eV": {"r²SCAN": 1.27, "HSE06": 1.01, "DD-PBE0": 0.51, "HISS": 0.43, "HSE06, relaxed": 0.97}, "of_which_the_images'_correction_in_r²SCAN_eV": 0.13, "a_lower_form_one_hop_away": {"hop": "H moves among the metals", "barrier_in_r²SCAN_eV": 1.32, "formation_energy_eV": {"r²SCAN": 0.99, "HSE06": 0.78, "DD-PBE0": 0.31, "HISS": 0.34}}, "to_add_for_a_free_energy_eV": {"for its H, against 0.05 bar of H₂": {"100 °C": 0.32}}}, {"charge": "−1", "searched_as": "a hydroxyl beside two trapped electrons", "starting_structures": "96, of which 42 gave electrons to the conduction band, 26 went to another place or bonding and 5 trapped their charge elsewhere in the film. The structure given was relaxed from a minimum of another search in this cell", "hydrogen_is": "a hydroxyl", "hydrogen": [{"nearest_O_Å": 0.981, "next_O_Å": 1.89, "between_those_O_Å": 2.86, "nearest_O's_metals": "Ga at 1.98 Å (5 O), In at 2.16 Å (6 O)", "Bader_charge_e": 0.59}], "trapped_electrons": {"of_the_highest_filled_level": "In with 3 O has 34% (and gains 0.91 e), Ga with 4 O has 9% (and gains 0.21 e)", "closest_of_those_metals": "In–Ga at 2.90 Å, against 3.16 in the perfect film"}, "from_the_chosen_site_Å": 2.46, "film's_change": {"furthest_move": "O by 1.63 Å", "move_over_0.5_Å": "2 O", "bonds_broken": "2 In–O", "bonds_made": "2 Ga–O and 1 Zn–O"}, "atoms_within_3.5_Å_xyz": "H 0.00 0.00 0.00; O 0.58 -0.77 -0.14; O -1.32 1.33 0.21; Ga 0.04 -1.92 1.38; O 1.10 1.72 -1.34; In 2.43 0.27 -0.56; O -1.74 -1.60 1.00; In -1.00 1.26 -2.03; Ga -2.34 0.33 1.40; O -1.54 -0.71 -2.31; O 0.71 -0.86 2.70; O 2.57 1.21 1.45; In -2.69 -1.86 -0.87", "H's_wavenumbers_cm⁻¹": [3414, 1149, 807], "trapped_electrons'_Kohn–Sham_level_eV": {"r²SCAN": -0.38, "HSE06": -0.94, "DD-PBE0": -1.85, "HISS": -1.41, "HSE06, relaxed": -1.0}, "formation_energy_eV": {"r²SCAN": 0.96, "HSE06": 0.78, "DD-PBE0": 0.38, "HISS": 0.65, "HSE06, relaxed": 0.72}, "of_which_the_images'_correction_in_r²SCAN_eV": 0.08, "to_add_for_a_free_energy_eV": {"for its H, against 0.05 bar of H₂": {"100 °C": 0.45}}, "relaxed_at_+1,_in_r²SCAN_at_the_lower_cutoff": {"over_the_form_given_at_+1_eV": 1.17, "film's_furthest_atom_from_its_first_place_Å": 1.53}}], "level_(+1/−1)_from_the_conduction_edge_eV": {"r²SCAN": 0.75, "HSE06": 0.58, "DD-PBE0": 0.17, "HISS": 0.27, "HSE06, relaxed": 0.53}, "that_level_with_each_form_at_−1_eV": {"searched as H⁻ on metal": {"r²SCAN": 0.91, "HSE06": 0.69, "DD-PBE0": 0.24, "HISS": 0.27, "HSE06, relaxed": 0.65}, "searched as a hydroxyl beside two trapped electrons": {"r²SCAN": 0.75, "HSE06": 0.58, "DD-PBE0": 0.17, "HISS": 0.38, "HSE06, relaxed": 0.53}}, "that_level_with_the_lower_forms_one_hop_away_eV": {"r²SCAN": 0.75, "HSE06": 0.58, "DD-PBE0": 0.14, "HISS": 0.22, "HSE06, relaxed": 0.53}, "stable_charge_at_the_conduction_edge,_before_any_hop": {"r²SCAN": "+1", "HSE06": "+1", "DD-PBE0": "+1", "HISS": "+1", "HSE06, relaxed": "+1"}, "those_methods_agree_on_it": true, "notes": ["In the second form at −1, the film doesn't go back once the defect is undone, but in r²SCAN stays 0.95 eV over where it began."], "note_on_the_runs": "A run of rough relaxations has up to four, with the time of all and the steps of the longest.", "run_times": ["rough r²SCAN relaxations of a search, in our DFT code, 32 runs (171 to 172 atoms): 50 to 533 s each on 8 vCPUs (AMD EPYC, Intel Xeon).", "relaxations with a learned potential, and not DFT, 2 runs (172 atoms): 6 to 7 s each on one shared H100.", "r²SCAN relaxation and single point, in our DFT code, 4 runs (171 to 172 atoms): 145 to 278 s each on 8 vCPUs (AMD EPYC).", "single points in HSE06, DD-PBE0, HISS, with the search for lower states, in our DFT code, 3 runs (171 to 172 atoms): 38 to 42 s each on one H200.", "HSE06 relaxation and single point, in our DFT code, 3 runs (171 to 172 atoms): 23 to 29 s each on one H200.", "r²SCAN force constants by finite differences, in our DFT code, 3 runs (172 atoms): 217 to 577 s each on 8 vCPUs (AMD EPYC).", "the molecule H₂ in each method, in our DFT code (2 atoms): 43 s on one H200.", "rough r²SCAN relaxations of a search, in our DFT code, 27 runs (171 to 172 atoms): 130 to 2,728 s each on 4 vCPUs (AMD EPYC, Intel Xeon).", "single points in HSE06, DD-PBE0, HISS, with the search for lower states, in our DFT code (172 atoms): 43 s on one H100.", "HSE06 relaxation and single point, in our DFT code (172 atoms): 31 s on one H100.", "r²SCAN relaxation and single point, in our DFT code (171 atoms): 15 s on one H200.", "single points in r²SCAN, HSE06, DD-PBE0, HISS, with the search for lower states, in our DFT code (171 atoms): 118 s on one H200.", "single points in HSE06, with the search for lower states, in our DFT code (171 atoms): 37 s on one H200."]}